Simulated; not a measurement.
{"film": "amorphous TeO₂", "guest": "Sc", "charge": "+3", "method": "Plane-wave PAW DFT in our DFT code, at Γ, in fixed periodic cells with one added atom of the guest. Many starts were proposed by a learned potential, and r²SCAN found every structure here, with a cutoff of 330 eV, coarse grids and a held total spin. Energies are single points at those structures, with a free spin and the program's search for lower electronic states, in r²SCAN, r²SCAN+rVV10 and PBEsol at 570 eV, and in HSE06 and DD-PBE0 at 510 eV. (The cutoffs are smooth, and the program's warnings quote their upper ends, 10% higher.) Another method may prefer another site, spin or path than r²SCAN's. DD-PBE0 is PBE0 with 1/ε∞ of exact exchange, here 0.22. A full shell with a wide gap was tested for a magnetic state only in r²SCAN. There is no spin–orbit coupling, and no thermal or zero-point term. A cell's highest filled and lowest empty Kohn–Sham levels are given where they lie at the guest, shifted for its images, which can put them outside the gap.", "cells": "The film is modelled by 6 periodic cells, with no surface, which were chosen from 8 for a low energy and a wide gap. First the learned potential PET-MAD-S 1.6 quenched them from the melt at a median rate of about 50 K/ps, with springs to keep hot anions from pairing. r²SCAN, in an earlier build of our DFT code, then aged each by keeping whichever of over 100 local disturbances lowered it, and r²SCAN+rVV10 relaxed it to zero stress. This record uses 2 of them.", "check_against_measurements": "This film and charge haven't been checked. In the method's main check, which it missed, singly charged ions' barriers in SiO₂ and As₂Se₃ were about a quarter too low. Six looser comparisons were from 56% too low to 31% too high, and four disputed or doubtful measurements were missed by factors of 2 to 9.", "known_errors": "Cells' barriers scatter by a median 21% of their mean. A missed chain leaves a barrier too high, and a missed site too low. Searched twice as hard from another seed, 11 barriers under 2.8 eV moved by a mean of 7% (37% at worst). Higher ones are usually too high: 11 moved by a mean of 12% (39% at worst), mostly downwards. The RPA, at r²SCAN's structures, differed from 113 full shells' barriers by a mean of 4%, and VASP's r²SCAN from 14 barriers by 1%. In cells four times as large, 9 barriers at charge +1 moved by a mean of 1.4%, and 3 other saddles weren't found again. Real films have rarer and deeper traps, and other defects, than a few small cells do.", "film_alone": {"atoms_in_a_cell": {"O": 68, "Te": 34}, "density_g_per_cm3": 5.61, "r²SCAN_permittivity_at_Γ_as_a_median_of_three_cells": {"static": 24.56, "optical": 4.49}, "gap_at_Γ_eV": {"r²SCAN": 3.12, "r²SCAN+rVV10": 3.09, "PBEsol": 2.74, "HSE06": 3.91, "DD-PBE0": 4.42}}, "definitions": "A cell's barrier is the highest top on the lowest chain of hops found that takes the guest from its lowest site to a site at least 10 Å away, and counts from the lowest site. The search, in r²SCAN, pulled the guest from the low sites in many directions, ran elastic bands between some of them, converged the saddles that mattered, and relaxed to both sides of each. The other methods were run only at the first site and r²SCAN's one or two highest tops, so they can miss their own highest. It's that atom's own barrier, with no field and no other defect. The charge is the whole cell's, and the barrier has no correction for its images. The film's strain energy is that of its atoms as they stand, with the guest taken away, over the untouched film. Its lasting change compares the last site with the first, each emptied and relaxed. Two of the film's atoms count as bonded up to 0.33 Å over their covalent radii's sum, unless both are Si, Ge, B or P and they share two or more N, O or C neighbours. A bond is listed as broken or made only if their distance also changes by over 0.5 Å, and a metal's contacts with metals, Si or Ge aren't listed.", "this_charge's_mean_energy_over_the_stablest_at_mid-gap_eV": {"r²SCAN": 0.0, "HSE06": 0.0}, "methods_spread_percent_of_r²SCAN's": 11, "methods_agree_on_the_cells'_order": true, "rates": {"about": "log₁₀ of the rate a second of such a move, from each method's mean barrier, with an assumed prefactor of 10¹³ a second, no field, and the film and the charge unchanged. An error of 0.2 eV is 1.5 powers of ten at 400 °C.", "100 °C": {"r²SCAN": -30.6, "r²SCAN+rVV10": -30.6, "PBEsol": -25.9, "HSE06": -30.1, "DD-PBE0": -29.9, "r²SCAN's_slowest_and_fastest_cells": [-33.6, -27.7]}, "400 °C": {"r²SCAN": -11.2, "r²SCAN+rVV10": -11.2, "PBEsol": -8.6, "HSE06": -10.9, "DD-PBE0": -10.8, "r²SCAN's_slowest_and_fastest_cells": [-12.8, -9.6]}}, "by_cell": {"cell 1": {"search": "19 paths that a learned potential proposed, 973 pulls (404 of them drawing together atoms of the film that had lost a bond) and 14 bands met 382 sites and 99 converged saddles, in 38,968 force calls, of which the last 7,800 gained little or nothing. It had gone on from a lower site that was found after it first ended.", "r²SCAN": {"lowest_site": {"film's_bonds_changed": {"broken": {"Te–O": 28}, "made": {"Te–O": 24}}, "neighbours_Å": "O 2.03, O 2.13, O 2.18, O 2.19, O 2.19, O 2.20, O 2.41", "guest's_Bader_charge_e": 2.16, "cell's_moment_μB": 0, "film's_strain_energy_eV": 5.14, "atoms_within_3.6_Å_of_the_guest_xyz": "O 1.10 0.22 1.69; O 1.45 1.43 -0.62; O 1.48 -1.50 -0.55; O -1.62 -0.32 1.43; O -1.00 -0.10 -1.94; O -1.04 1.90 0.34; O -1.10 -2.14 -0.16; Te -1.76 -1.82 -1.91; Te -2.40 1.38 1.55; Te 3.18 0.92 -0.21; Te 0.40 -0.12 3.39"}, "highest_top": {"distance_from_the_lowest_site_Å": 6.0, "film's_bonds_changed_since_then": {"broken": {"Te–O": 11}, "made": {"Te–O": 15}}, "neighbours_Å": "O 1.91, O 1.95, O 2.00, O 2.03, Te 2.80", "guest's_Bader_charge_e": 2.06, "cell's_moment_μB": 0, "film's_strain_energy_eV": 4.86, "atoms_within_3.6_Å_of_the_guest_xyz": "O 0.69 0.30 -1.75; O 1.02 -1.55 0.61; O -1.86 -0.64 -0.39; O -0.35 0.54 1.92; Te -1.81 2.08 -0.45; Te 0.31 -1.88 2.36; O 1.77 2.52 -0.21; Te 2.07 -0.19 -2.87; O -0.93 3.04 1.63"}, "hops": [{"top_eV": 2.67, "top_is": "the highest point of a pull or a band, as no saddle converged", "neighbours_at_the_top_Å": "O 1.97, O 2.03, O 2.06, O 2.06, O 2.14, O 2.67", "next_site_eV": 0.72, "neighbours_there_Å": "O 2.02, O 2.03, O 2.03, O 2.12, O 2.20, O 2.32", "guest_moves_Å": 0.5, "film's_largest_move_Å": 2.9, "lesser_sites_passed": 3}, {"top_eV": 2.73, "top_is": "the highest point of a pull or a band, as no saddle converged", "neighbours_at_the_top_Å": "O 2.04, O 2.10, O 2.12, O 2.12, O 2.16, O 2.26", "next_site_eV": 1.47, "neighbours_there_Å": "O 2.02, O 2.06, O 2.13, O 2.14, O 2.16, O 2.23", "guest_moves_Å": 3.1, "film's_largest_move_Å": 1.5, "lesser_sites_passed": 6}, {"top_eV": 2.8, "neighbours_at_the_top_Å": "O 1.91, O 2.04, O 2.13, O 2.15, O 2.18", "next_site_eV": 1.61, "neighbours_there_Å": "O 2.01, O 2.04, O 2.15, O 2.15, O 2.16, Te 2.90, Te 2.97", "guest_moves_Å": 3.5, "film's_largest_move_Å": 1.2, "lesser_sites_passed": 5}, {"top_eV": 3.01, "neighbours_at_the_top_Å": "O 1.91, O 1.95, O 2.00, O 2.03, Te 2.80", "next_site_eV": 1.28, "neighbours_there_Å": "O 2.08, O 2.08, O 2.10, O 2.13, O 2.22, O 2.25", "guest_moves_Å": 3.8, "film's_largest_move_Å": 1.6, "lesser_sites_passed": 3}, {"top_eV": 2.84, "top_is": "the highest point of a pull or a band, as no saddle converged", "neighbours_at_the_top_Å": "O 1.99, O 2.04, O 2.05, O 2.16, O 2.53, O 2.68", "next_site_eV": 0.6, "neighbours_there_Å": "O 2.02, O 2.03, O 2.07, O 2.07, O 2.11", "guest_moves_Å": 2.8, "film's_largest_move_Å": 1.8, "lesser_sites_passed": 1}, {"top_eV": 2.28, "top_is": "the highest point of a pull or a band, as no saddle converged", "neighbours_at_the_top_Å": "O 2.01, O 2.04, O 2.07, O 2.13, O 2.33, O 2.34", "next_site_eV": 1.72, "neighbours_there_Å": "O 1.95, O 1.97, O 2.10, O 2.22, O 2.24, O 2.26", "guest_moves_Å": 1.6, "film's_largest_move_Å": 1.6, "lesser_sites_passed": 1}], "film's_bonds_changed_at_the_end": {"broken": {"Te–O": 11}, "made": {"Te–O": 14}}, "lasting_change_in_the_film_eV": -0.44}}, "cell 2": {"search": "11 paths that a learned potential proposed, 543 pulls (252 of them drawing together atoms of the film that had lost a bond) and 7 bands met 321 sites and 53 converged saddles, in 31,600 force calls, of which the last 14,221 gained little or nothing.", "r²SCAN": {"lowest_site": {"film's_bonds_changed": {"broken": {"Te–O": 8}, "made": {"Te–O": 4}}, "neighbours_Å": "O 2.05, O 2.07, O 2.13, O 2.19, O 2.20, O 2.22", "guest's_Bader_charge_e": 2.18, "cell's_moment_μB": 0, "film's_strain_energy_eV": 4.71, "atoms_within_3.6_Å_of_the_guest_xyz": "O -0.26 1.47 1.41; O 1.53 -0.69 1.22; O -1.61 -1.09 0.87; O 0.19 1.56 -1.53; O -1.89 0.47 -1.03; O 1.22 -1.14 -1.46; Te -1.59 2.30 -1.73; Te -3.26 -0.72 -0.03; O -0.42 -3.36 -0.40; O 2.15 2.75 -0.50"}, "highest_top": {"distance_from_the_lowest_site_Å": 5.8, "film's_bonds_changed_since_then": {"broken": {"Te–O": 5}, "made": {"Te–O": 6}}, "neighbours_Å": "O 2.00, O 2.06, O 2.08, O 2.09, O 2.40, O 2.45, O 2.68", "guest's_Bader_charge_e": 2.09, "cell's_moment_μB": 0, "film's_strain_energy_eV": 6.04, "atoms_within_3.6_Å_of_the_guest_xyz": "O -1.67 1.07 0.25; O 0.42 -0.67 -1.91; O 0.49 -0.80 1.86; O 0.83 1.59 1.09; O 1.73 1.18 -1.17; O 0.19 -2.44 -0.19; O -2.02 -1.36 -1.11; O -0.80 1.90 -2.26; Te 2.24 -2.10 -0.01; Te 1.38 0.63 2.72; Te -0.72 -2.43 -1.90; Te 0.61 0.89 -3.04; Te -1.42 2.96 0.03; Te 2.63 2.41 0.03"}, "hops": [{"top_eV": 2.2, "top_is": "the highest point of a pull or a band, as no saddle converged", "neighbours_at_the_top_Å": "O 2.02, O 2.03, O 2.06, O 2.07, O 2.15", "next_site_eV": 0.76, "neighbours_there_Å": "O 2.02, O 2.06, O 2.13, O 2.15, O 2.20, O 2.44", "guest_moves_Å": 0.8, "film's_largest_move_Å": 1.7}, {"top_eV": 1.88, "top_is": "the highest point of a pull or a band, as no saddle converged", "neighbours_at_the_top_Å": "O 1.98, O 2.00, O 2.26, O 2.29, O 2.37, O 2.92", "next_site_eV": 0.14, "neighbours_there_Å": "O 2.07, O 2.12, O 2.12, O 2.16, O 2.23, O 2.26, O 2.71", "guest_moves_Å": 1.8, "film's_largest_move_Å": 1.7, "lesser_sites_passed": 1}, {"top_eV": 1.1, "neighbours_at_the_top_Å": "O 1.98, O 2.02, O 2.04, O 2.13, O 2.65, O 2.90", "next_site_eV": 0.26, "neighbours_there_Å": "O 2.01, O 2.03, O 2.08, O 2.17, O 2.25, O 2.40", "guest_moves_Å": 2.4, "film's_largest_move_Å": 1.7, "lesser_sites_passed": 3}, {"top_eV": 3.24, "top_is": "the highest point of a pull or a band, as no saddle converged", "neighbours_at_the_top_Å": "O 2.04, O 2.05, O 2.05, O 2.14, O 2.36, O 2.51", "next_site_eV": 2.22, "neighbours_there_Å": "O 2.05, O 2.06, O 2.09, O 2.14, O 2.21, O 2.30", "guest_moves_Å": 2.6, "film's_largest_move_Å": 1.1}, {"top_eV": 3.45, "neighbours_at_the_top_Å": "O 2.00, O 2.06, O 2.08, O 2.09, O 2.40, O 2.45, O 2.68", "next_site_eV": 1.54, "neighbours_there_Å": "O 1.96, O 1.97, O 2.13, O 2.15, O 2.22, O 2.33", "guest_moves_Å": 4.7, "film's_largest_move_Å": 2.3, "lesser_sites_passed": 7}, {"top_eV": 2.67, "top_is": "the highest point of a pull or a band, as no saddle converged", "neighbours_at_the_top_Å": "O 2.04, O 2.05, O 2.09, O 2.12, O 2.29, O 2.52, O 2.85, Te 3.16", "next_site_eV": 1.24, "neighbours_there_Å": "O 1.99, O 2.07, O 2.11, O 2.16, O 2.17, O 2.21", "guest_moves_Å": 2.6, "film's_largest_move_Å": 2.1, "lesser_sites_passed": 1}], "film's_bonds_changed_at_the_end": {"broken": {"Te–O": 8}, "made": {"Te–O": 5}}, "lasting_change_in_the_film_eV": -0.09}}}, "run_times": ["further relaxations at one charge, in r²SCAN at the searches' cutoff, in our DFT code, 2 runs (103 atoms): 83 to 90 s each on one H100.", "a stretch of the search for hops, in r²SCAN at the searches' cutoff, in our DFT code, 9 runs (103 atoms): 309 to 1,435 s each on one H100.", "searches for saddles and their ends with a learned potential, and not DFT, 6 runs (103 atoms): 496 to 936 s each on one shared H100.", "saddles from proposed paths, in r²SCAN at the searches' cutoff, in our DFT code, 3 runs (103 atoms): 185 to 299 s each on one H100.", "bands that could complete a lower chain, in r²SCAN at the searches' cutoff, in our DFT code, 2 runs (103 atoms): 48 to 53 s each on one H100.", "relaxations of the film with the guest taken out, in r²SCAN at the searches' cutoff, in our DFT code, 3 runs (102 atoms): 477 to 1,028 s each on 4 vCPUs (AMD EPYC 9755).", "single points in r²SCAN, with the search for lower states, in our DFT code, 9 runs (102 to 103 atoms): 157 to 615 s each on 8 vCPUs (AMD EPYC 9755).", "single points in r²SCAN, then r²SCAN+rVV10, then PBEsol, with the search for lower states, in our DFT code, 5 runs (103 atoms): 137 to 198 s each on 8 vCPUs (AMD EPYC 9755).", "single points in HSE06, then DD-PBE0, with the search for lower states, in our DFT code, 5 runs (103 atoms): 14 to 25 s each on one H100."]}